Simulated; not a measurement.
{"property": "nucleation of a metal on a surface: a small cluster, flat against heaped", "metal": "Mn", "atoms": 3, "substrate": "Si(111), with one CH₃ on each top Si atom", "series": ["Mn clusters on Si(111), with one CH₃ on each top Si atom, by the number of atoms", "Clusters of 3 atoms on Si(111), with one CH₃ on each top Si atom, by the metal", "Clusters of 3 Mn atoms, by the substrate"], "slab": "The slab was cut from the bulk crystal, with 3 bilayers and an H-capped back. The lowest bilayer and its H are held. Its cell has 99 atoms. A cluster on top may be only metastable, and bindings can't be compared between metals here.", "method": "Plane-wave PAW DFT, with a dipole correction, a 2×2 k-mesh and 0.03 eV of Gaussian smearing, from which the energies are extrapolated to none. r²SCAN+rVV10 (cutoff 510 eV) chose the structures. PBEsol (510 eV) and rev-vdW-DF2 (510 eV) relaxed those again wherever they give a value, with no wider search. All are on r²SCAN+rVV10's lattice. In the DFT code each final energy had a search for lower electronic states with collinear spins, which doesn't try every magnetic order. There is no spin–orbit, zero-point or thermal term, and no vibrations were calculated. The free atom is in each method's lowest state, which needn't be the real atom's.", "search": "The learned potentials PET-MAD-S v1.6.0 and PET-OMat-S v1.0.0 (with D3) and a third one relaxed 454 random, grown and altered starts, some of them as deep as the lone adatom, and any that split or came within 4.3 Å of its periodic image was dropped. r²SCAN+rVV10 at 450 eV on a 1×1 k-mesh shifted off Γ began to relax 34 of their low structures, and went on with 14, of which 8 had the full settings. A potential also chose some of the relaxations' steps, but every structure here ends on DFT's own forces (at most 0.06 eV/Å, or 0.08 in the other relaxed methods). The lone adatom was relaxed from a structure that another search had found.", "definitions": "A cluster is heaped if an atom sits on top of others, or stands over 1.2 Å above one and clearly further from the slab, so an upright one counts. Any other is called flat, and can be tilted, puckered or even three-dimensional. Either may be a saddle. One under which a bond of the slab has parted counts apart, as reacted. Reactions, alloying and defects weren't searched for. But for their difference, the energies are of the lower of flat and heaped, and a positive binding is a gain.", "known_errors": "This method missed our own marks against measurements. In r²SCAN+rVV10, dimers' binding on metals had a median error of 47% (0.09 eV; always guessing the measured median gives 34%), too strong in 6 of 14, with the right sign in 10 of 11 changes over 0.1 eV. Lone atoms' binding, nearly all on metals, had a median error of 26% (0.53 eV; always guessing the measured median gives 15%), too strong in 21 of 26, with the right sign in 48 of 62 changes over 0.1 eV. Whether the flat cluster of six is the lower gave the observed wetting in 50 of 59 pairs, and wrongly said 'wets' in 9 and 'does not wet' in 0, while guessing that metals alone are wetted gets 50. No nitride, silica or passivated face was among these. A search of twice the effort from another seed, on 25 random pairs of this sort, ended over 0.1 eV lower for 8 of 129 structures and as much higher for 1 (by at most 1.2 eV, or 11% of that one's binding against free atoms). It found 6 forms that the first hadn't, and missed 3. With a denser mesh (and a metal one layer thicker) or a wider sheet, the binding per atom of 12 clusters of four against free atoms moved by at most 0.09 eV (2%). Heaped less flat moved by at most 0.11 eV (10% of its mean size), but for one case whose new search missed the lowest heap, by 2.0 eV.", "doubts": ["Some of these results are doubtful; see the notes after them."], "note": "Its flat form's atoms differ in height by 1.0 Å, so that form isn't a level layer.", "energies_eV": {"heaped less flat, for the whole cluster (positive if flat is lower)": {"r²SCAN+rVV10": 3.63, "PBEsol": 7.27, "rev-vdW-DF2": 4.74}, "binding per atom, against lone adatoms": {"r²SCAN+rVV10": 0.28, "PBEsol": 0.34, "rev-vdW-DF2": 0.33}, "binding of the last atom, against a lone adatom": {"r²SCAN+rVV10": 0.49, "PBEsol": 0.66, "rev-vdW-DF2": 0.56}, "binding per atom, against free atoms": {"r²SCAN+rVV10": 1.96, "PBEsol": 3.34, "rev-vdW-DF2": 2.32}}, "agreement_on_the_sign": {"heaped less flat, for the whole cluster (positive if flat is lower)": "all 3 methods agree", "binding per atom, against lone adatoms": "all 3 methods agree"}, "changes_of_form": ["Of the heaped structures that r²SCAN+rVV10 followed, 3 became flat. So the one that is given may be barely stable, or a saddle."], "reacted_over_the_lowest_intact_in_r²SCAN+rVV10_eV": -0.75, "structures_in_r²SCAN+rVV10": {"surface_cell_ang": [[11.53, 0.0], [-5.77, 9.99]], "flat": {"shape": "planar", "raised_atoms": 0, "distances_between_neighbours_ang": [2.51, 2.51], "each_atom's_nearest_in_the_slab_ang": ["Si 2.39, Si 2.42, Si 2.46, Si 2.47, Si 2.58, Si 2.62", "Si 2.37, Si 2.38, Si 2.44, Si 2.46, Si 2.60, Si 2.69", "Si 2.39, Si 2.43, Si 2.46, Si 2.47, Si 2.57, Si 2.61"], "heights_over_the_clean_slab's_highest_atom_but_H_ang": [-3.38, -4.37, -3.38], "largest_move_of_a_slab_atom_but_H_ang": 0.34, "atoms'_Hirshfeld_moments_muB": [2.9, 2.5, 2.8], "moment_of_the_cell_muB": 9.0, "work_function_eV": 2.89, "binding_within_the_cluster_lifted_off_and_frozen_eV": 1.53, "binding_of_that_frozen_cluster_to_the_slab_eV": 4.36, "distance_to_its_periodic_image_ang": 7.8, "atoms_from_its_middle_ang": ["Mn -1.32 -1.37 0.33", "Mn 0.79 -0.46 -0.66", "Mn 0.53 1.83 0.33"], "nearest_slab_atoms_ang": ["Si 0.73 -2.72 -1.38", "Si 2.72 0.74 -1.38", "Si -1.50 0.86 1.16", "Si -3.27 -2.62 1.05", "Si 0.64 4.14 1.05", "Si -1.26 0.73 -1.22", "Si 2.61 0.70 0.99", "Si 0.71 -2.59 0.99", "Si 0.52 -0.30 1.78", "Si -1.20 -1.52 -2.13", "Si 0.73 1.81 -2.13", "Si 2.65 -1.52 -2.13", "Si -1.31 3.07 1.90", "Si -3.31 -0.39 1.91", "Si -1.26 -3.68 1.78", "Si 2.56 2.94 1.79", "Si -3.15 -2.61 -1.32", "Si 0.69 4.04 -1.32"]}, "heaped": {"shape": "planar", "raised_atoms": 1, "distances_between_neighbours_ang": [2.78, 2.78, 2.78], "each_atom's_nearest_in_the_slab_ang": ["H 3.06, H 3.43", "H 3.12, H 3.26, H 3.32", "H 5.32"], "heights_over_the_clean_slab's_highest_atom_but_H_ang": [3.3, 3.28, 5.68], "largest_move_of_a_slab_atom_but_H_ang": 0.01, "bader_charge_e": 0.08, "atoms'_Hirshfeld_moments_muB": [4.9, 4.9, 5.0], "moment_of_the_cell_muB": 15.0, "highest_filled_and_lowest_empty_level_on_the_mesh_from_the_vacuum_eV": [-3.83, -3.02], "binding_within_the_cluster_lifted_off_and_frozen_eV": 1.97, "binding_of_that_frozen_cluster_to_the_slab_eV": 0.29, "distance_to_its_periodic_image_ang": 8.8, "atoms_from_its_middle_ang": ["Mn 0.59 -1.27 -0.78", "Mn -0.79 1.14 -0.81", "Mn 0.19 0.12 1.59"], "nearest_slab_atoms_ang": ["H -0.25 -1.59 -3.70", "H 0.28 0.68 -3.70", "H -2.15 1.74 -3.71", "H -1.94 -0.02 -3.70", "H 1.89 -0.03 -3.71"]}, "reacted": {"shape": "planar", "distances_between_neighbours_ang": [2.72, 2.73, 2.74], "each_atom's_nearest_in_the_slab_ang": ["Si 2.51, Si 2.52, Si 2.53, Si 2.58, Si 2.62, Si 2.66", "Si 2.45, Si 2.45, Si 2.50, Si 2.51, Si 2.68, Si 2.68", "Si 2.51, Si 2.52, Si 2.52, Si 2.58, Si 2.62, Si 2.66"], "heights_over_the_clean_slab's_highest_atom_but_H_ang": [-3.08, -2.97, -3.08], "slab_bonds_parted": {"Si–Si": 5}, "largest_move_of_a_slab_atom_but_H_ang": 2.73, "bader_charge_e": 1.67, "atoms'_Hirshfeld_moments_muB": [3.4, 3.3, 3.4], "moment_of_the_cell_muB": 11.0, "work_function_eV": 3.15, "distance_to_its_periodic_image_ang": 8.8, "atoms_from_its_middle_ang": ["Mn -0.01 -1.58 -0.04", "Mn -1.36 0.78 0.08", "Mn 1.36 0.79 -0.04"], "nearest_slab_atoms_ang": ["Si -2.07 -1.18 1.36", "Si -0.01 2.38 1.36", "Si 0.08 -0.04 1.95", "Si -0.09 0.05 -1.96", "Si 1.89 -3.29 0.33", "Si 3.79 0.01 0.33", "Si 2.10 -1.21 1.48", "Si -1.97 -3.33 0.35", "Si 1.90 3.37 0.35", "Si -1.97 3.37 0.37", "Si -3.91 0.02 0.37", "Si 1.85 1.13 -2.79", "Si -0.05 -2.17 -2.79", "Si -1.99 1.15 -2.79", "Si -0.03 -4.41 1.13", "Si 3.81 2.23 1.13", "Si -3.89 2.25 1.15", "Si 1.87 -3.30 -2.01", "Si 3.79 0.03 -2.01", "Si -1.97 -3.29 -2.01", "Si 1.87 3.36 -2.00", "Si -1.97 3.37 -1.99", "Si -3.91 0.03 -1.99"]}}, "lone_adatom": {"binding_against_the_free_atom_eV": {"r²SCAN+rVV10": 1.69, "PBEsol": 3.0, "rev-vdW-DF2": 1.99}, "in_r²SCAN+rVV10": {"each_atom's_nearest_in_the_slab_ang": ["Si 2.39, Si 2.41, Si 2.41, Si 2.45, Si 2.67, Si 2.67"], "heights_over_the_clean_slab's_highest_atom_but_H_ang": [-3.45], "largest_move_of_a_slab_atom_but_H_ang": 0.12, "atoms'_Hirshfeld_moments_muB": [2.9], "moment_of_the_cell_muB": 3.0, "work_function_eV": 2.95}}, "free_atom's_unpaired_electrons": {"r²SCAN+rVV10": 5.0, "PBEsol": 5.0, "rev-vdW-DF2": 5.0, "HSE06+D3(BJ)": 5.0}, "clean_slab_in_r²SCAN+rVV10": {"band_edges_from_the_vacuum_on_a_3x3_mesh_through_Gamma_eV": [-3.96, -2.72]}, "other_runs": "Those of the lone adatom, the clean slab and the other references are in this pair's record of two atoms, and each smaller cluster's in its own.", "notes_on_the_results": {"doubts": ["The lone adatom lies 3.5 Å below the slab's highest atom but H, and so in the surface or a hollow of it.", "An atom of the flat cluster of 2 lies 4.3 Å below the slab's highest atom but H, and so in the surface or a hollow of it.", "An atom of the heaped cluster of 2 lies 3.7 Å below the slab's highest atom but H, and so in the surface or a hollow of it.", "An atom of the flat cluster lies 4.4 Å below the slab's highest atom but H, and so in the surface or a hollow of it.", "The cluster that the energies use lies wholly beneath the slab's top layer, so they say nothing of how the metal binds to this surface or wets it.", "The flat cluster lies down in the surface or beneath it, and the heaped one higher, so heaped less flat compares two places, and isn't a preference of shape.", "With 3 Mn a reacted structure lies lower in r²SCAN+rVV10, so the intact ones that the energies use are only metastable.", "The program questioned the state or energy of the lone adatom in HSE06+D3(BJ) (excitonic_instability) and the flat cluster of 2 in HSE06+D3(BJ) (excitonic_instability)."]}, "run_times": ["relaxations with a learned potential, and not DFT, 3 runs (102 atoms): 1 to 14 s each on one shared H100.", "search for a cluster's structures on the learned potential PET-MAD-S v1.6.0 (102 atoms): 1,626 s on 8 vCPUs (AMD EPYC).", "search for a cluster's structures on the learned potential PET-OMat-S v1.0.0 (102 atoms): 1,134 s on 8 vCPUs (AMD EPYC).", "r²SCAN+rVV10 points of a first look at a cluster, in the DFT code, 6 runs (102 atoms): 137 to 499 s each on 8 vCPUs (AMD EPYC, AMD EPYC 9755, Intel Xeon).", "r²SCAN+rVV10 points of a first look at a cluster (first steps chosen on PET-MAD-S v1.6.0, corrected to them), in the DFT code, 4 runs (102 atoms): 180 to 366 s each on 8 vCPUs (AMD EPYC, AMD EPYC 9755, Intel Xeon).", "r²SCAN+rVV10 points of a first look at a cluster (first steps chosen on PET-OMat-S v1.0.0, corrected to them), in the DFT code, 14 runs (102 atoms): 156 to 578 s each on 8 vCPUs (AMD EPYC, AMD EPYC 9755, Intel Xeon).", "r²SCAN+rVV10 points that relax a cluster, in the DFT code, 4 runs (102 atoms): 82 to 183 s each on 8 vCPUs (AMD EPYC, Intel Xeon).", "r²SCAN+rVV10 points that relax a cluster (first steps chosen on PET-OMat-S v1.0.0, corrected to them), in the DFT code, 5 runs (102 atoms): 182 to 872 s each on 8 vCPUs (AMD EPYC, Intel Xeon).", "r²SCAN+rVV10 points that relax a cluster, with the search for lower states (first steps chosen on PET-OMat-S v1.0.0, corrected to them), in the DFT code, 3 runs (102 atoms): 273 to 943 s each on 16 vCPUs (AMD EPYC, Intel Xeon).", "r²SCAN+rVV10 points that relax a cluster, with the search for lower states, in the DFT code, 2 runs (102 atoms): 247 to 864 s each on 16 vCPUs (AMD EPYC).", "search for a cluster's structures at the lone adatom's depth, on the learned potential PET-MAD-S v1.6.0, 4 runs (102 atoms): 81 to 147 s each on 16 vCPUs (AMD EPYC, Intel Xeon).", "search for a cluster's structures at the lone adatom's depth, on the learned potential PET-OMat-S v1.0.0, 4 runs (102 atoms): 114 to 164 s each on 16 vCPUs (AMD EPYC, Intel Xeon).", "r²SCAN+rVV10 points of a first look at a cluster (first steps chosen on PET-MAD-S v1.6.0, corrected to them), in the DFT code, 3 runs (102 atoms): 25 to 29 s each on one H100.", "r²SCAN+rVV10 points of a first look at a cluster (first steps chosen on PET-OMat-S v1.0.0, corrected to them), in the DFT code, 6 runs (102 atoms): 21 to 43 s each on one H100.", "r²SCAN+rVV10 points that relax a cluster (first steps chosen on PET-MAD-S v1.6.0, corrected to them), in the DFT code, 2 runs (102 atoms): 33 to 37 s each on one H100.", "r²SCAN+rVV10 points that relax a cluster (first steps chosen on PET-OMat-S v1.0.0, corrected to them), in the DFT code, 2 runs (102 atoms): 20 to 31 s each on one H100.", "r²SCAN+rVV10 points that relax a cluster, with the search for lower states (first steps chosen on PET-OMat-S v1.0.0, corrected to them), in the DFT code, 2 runs (102 atoms): 45 to 72 s each on one H100.", "r²SCAN+rVV10 points that relax a cluster, with the search for lower states (first steps chosen on PET-MAD-S v1.6.0, corrected to them), in the DFT code (102 atoms): 61 s on one H100.", "PBEsol points that relax a cluster, with the search for lower states (first steps chosen on PET-OMat-S v1.0.0, corrected to them), in the DFT code (102 atoms): 40 s on one H100.", "rev-vdW-DF2 points that relax a cluster, with the search for lower states (first steps chosen on PET-OMat-S v1.0.0, corrected to them), in the DFT code (102 atoms): 32 s on one H100.", "r²SCAN+rVV10 single points of a cluster lifted off its slab, with the search for lower states, in the DFT code (3 atoms): 15 s on one H100.", "PBEsol points that relax a cluster, with the search for lower states, in the DFT code (102 atoms): 559 s on 16 vCPUs (Intel Xeon).", "rev-vdW-DF2 points that relax a cluster, with the search for lower states, in the DFT code (102 atoms): 525 s on 16 vCPUs (Intel Xeon).", "r²SCAN+rVV10 single points of a cluster lifted off its slab, with the search for lower states, in the DFT code (3 atoms): 92 s on 8 vCPUs (AMD EPYC)."]}